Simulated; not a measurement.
{"reaction": "SiH2(NH3) → SiH2 + NH3", "what": "Loss of NH3 from amminedihydridosilicon as a neutral molecule, in the gas", "ligands": {"NH3": "ammine"}, "about": "Each species is calculated as one uncharged molecule in vacuum, in its lowest form found, whatever its form in a real solid, liquid or vapour. Molecules are chosen to fill series, and some have never been made.", "series": ["Loss of NH3 from MH2(NH3) as a neutral molecule, in the gas", "Loss of L from SiH2L as a neutral molecule, in the gas"], "method": {"program": "The DFT code, in Gaussian basis sets, with all electrons and scalar relativity (X2C).", "structures": "Shapes, conformers and spins were searched with the learned potential OrbMol-v2. The lowest few of each spin were then relaxed in PBE0-D3(BJ), which also gave the harmonic vibrations. That used x2c-TZVPPall on C and H, and the energies' basis on other atoms.", "energies": "Single points on those structures, each with a search for lower electronic states, in x2c-TZVPPall (quadruple zeta from K on) with added diffuse functions, and with no counterpoise correction. Open shells are unrestricted, and so is a singlet where that lowers it. Each species has the spin that is lowest in ωB97M-V, which is the main method. ωB97M(2) is a double hybrid.", "CCSD(T)": "On restricted Hartree–Fock orbitals, in x2c-TZVPPall, plus MP2's change on going to x2c-QZVPPall with added diffuse functions. Hf to Hg instead have cc-pwCVTZ-PP and cc-pwCVQZ-PP, with core potentials. The valence is correlated, with any shells just under it, and the rest is frozen. It isn't extrapolated to a complete basis.", "thermal_terms": "An ideal gas at 1 bar, of rigid rotors with PBE0-D3(BJ)'s unscaled harmonic vibrations. The entropy of modes under about 100 cm⁻¹ is damped by Grimme's formula. Only one conformer counts, so entropies and free energies of floppy molecules are rough. All the methods share these terms, and the spin–orbit shift.", "charges_and_bond_orders": "Intrinsic charges and spin populations come from the DFT code's own form of intrinsic atomic orbitals, and bond orders are Wiberg–Mayer indices in similar orbitals.", "spin_orbit_coupling": "Only degenerate radicals' first-order lowering is counted, from their PBE0 orbitals, or for a free atom from the DFT code's built-in PBE atom."}, "check_against_measurements": "This reaction counts as unchecked, as the check had too few cases like it. On 25 measured binding enthalpies of neutral ligands (mostly CO on transition metals, and amines and ethers on group 13), ωB97M-V is off by a mean of 13 kJ/mol (12%), and misses the marks that were set beforehand.", "check_of_the_search": "Of 139 random reactions that were searched again, with 2.5 times the effort and other random starts, 0 of 263 species and 2 of 32 saddles came out over 4 kJ/mol lower. The largest fall in a barrier was 41 kJ/mol (13%). The reaction enthalpies moved by a mean of 0.1 kJ/mol (0.04%). That leaves out 1 whose repeat hadn't ended.", "products_less_reactants": {"enthalpy_at_298_K_kJ_per_mol": {"ωB97M-V": 109.5, "PBE0-D3(BJ)": 122.7, "r²SCAN-D4": 122.3, "ωB97M(2)": 109.9, "CCSD(T)": 104.9}, "agreement": "The 5 values agree on its sign. They span 18 kJ/mol, or 16% of ωB97M-V's.", "its_parts_kJ_per_mol": {"ωB97M-V electronic energy": 123.8, "spin–orbit shift": 0.0, "PBE0-D3(BJ) zero-point energy": -20.6, "heating to 298 K": 6.3}, "PBE0-D3(BJ)_entropy_at_298_K_J_per_mol_K": 133, "ωB97M-V_Gibbs_energy_at_1_bar_kJ_per_mol": {"298 K": 70, "500 K": 43, "700 K": 16}, "D3(BJ)_dispersion's_part_of_PBE0's_value_kJ_per_mol": 5.2}, "the_broken_bond_in_PBE0-D3(BJ)": {"ligand": "NH3", "distances_Å": {"Si–N": 2.035}, "bond_order": 0.56, "relaxed_force_constant_N_per_m": 114, "ligand's_intrinsic_charge_e": 0.31, "ligand's_Bader_charge_e": 0.05, "electronic_energy_to_part_the_unrelaxed_fragments_kJ_per_mol": 137, "their_relaxation_afterwards_kJ_per_mol": {"the rest": 0, "the ligand": 0}}, "ceilings_on_the_rate": {"method": "A rough ceiling, as no path was searched: the equilibrium constant, times the rate at which the two products would rejoin if every collision of hard spheres 5 Å across did so, and at most kT/h. A barrier to rejoining, a change of spin or the need to line up makes the real rate lower, perhaps by powers of ten. It's the forward rate alone, in the high-pressure limit, so a small molecule at a reactor's pressure can be far slower, and a surface far faster. The rates aren't checked against measurements, and an error of 10 kJ/mol changes one 8-fold at 300 °C. The methods share their entropies, whose error can be tenfold too, and isn't in the spread.", "200 °C": {"log10_of_the_rate_per_s": {"ωB97M-V": 4.9, "PBE0-D3(BJ)": 3.5, "r²SCAN-D4": 3.5, "ωB97M(2)": 4.9, "CCSD(T)": 5.4}, "spread_across_methods_in_powers_of_ten": 2.0, "in_ωB97M-V": {"set_by": "the products' parting", "ΔH_kJ_per_mol": 109, "log10_of_the_prefactor_of_exp(−ΔH/RT)_per_s": 17.0}}, "300 °C": {"log10_of_the_rate_per_s": {"ωB97M-V": 7.0, "PBE0-D3(BJ)": 5.8, "r²SCAN-D4": 5.8, "ωB97M(2)": 7.0, "CCSD(T)": 7.4}, "spread_across_methods_in_powers_of_ten": 1.6, "in_ωB97M-V": {"set_by": "the products' parting", "ΔH_kJ_per_mol": 109, "log10_of_the_prefactor_of_exp(−ΔH/RT)_per_s": 16.9}}, "400 °C": {"log10_of_the_rate_per_s": {"ωB97M-V": 8.4, "PBE0-D3(BJ)": 7.4, "r²SCAN-D4": 7.4, "ωB97M(2)": 8.4, "CCSD(T)": 8.8}, "spread_across_methods_in_powers_of_ten": 1.4, "in_ωB97M-V": {"set_by": "the products' parting", "ΔH_kJ_per_mol": 108, "log10_of_the_prefactor_of_exp(−ΔH/RT)_per_s": 16.8}}}, "species": [{"species": "SiH2(NH3)", "name": "amminedihydridosilicon", "formula": "H5NSi", "spin": "singlet", "starts_relaxed": {"by the learned potential": 40, "by DFT, until clearly higher": 3}, "in_PBE0-D3(BJ)": {"bonds_to_the_centre": [{"ligand": "H", "count": 2, "distances_Å": {"Si–H": 1.528}, "bond_order": 0.96, "relaxed_force_constant_N_per_m": 227, "ligand's_intrinsic_charge_e": -0.15}, {"ligand": "NH3", "count": 1, "distances_Å": {"Si–N": 2.035}, "bond_order": 0.56, "relaxed_force_constant_N_per_m": 114, "ligand's_intrinsic_charge_e": 0.31}], "angles_degrees": {"H–Si–H": [93], "H–Si–N": [88]}, "centre's_charge_e": {"intrinsic": -0.01, "Bader": 1.35}, "dipole_moment_D": 5.34, "highest_filled_level_eV": -5.29, "orbital_gap_eV": 4.21, "zero_point_energy_kJ_per_mol": 141.7, "entropy_at_298_K_J_per_mol_K": 267, "strongest_harmonic_infrared_bands_[cm⁻¹,km/mol]": [[862, 105], [968, 91], [1248, 136], [1997, 623], [3620, 111]], "atoms_Å": "Si 0.000 0.000 0.000; H -0.183 -1.082 1.063; H 0.205 1.105 1.036; N 2.002 -0.354 0.077; H 2.342 -0.403 1.030; H 2.219 -1.229 -0.386; H 2.505 0.382 -0.406"}}, {"species": "SiH2", "name": "silylene", "formula": "H2Si", "spin": "singlet", "spins_tried": ["singlet", "triplet"], "starts_relaxed": {"by the learned potential": 14, "by DFT, until clearly higher": 6}, "in_PBE0-D3(BJ)": {"bonds_to_the_centre": [{"ligand": "H", "count": 2, "distances_Å": {"Si–H": 1.525}, "bond_order": 0.98, "relaxed_force_constant_N_per_m": 239, "ligand's_intrinsic_charge_e": -0.12}], "angles_degrees": {"H–Si–H": [91]}, "centre's_charge_e": {"intrinsic": 0.23, "Bader": 1.36}, "dipole_moment_D": 0.16, "highest_filled_level_eV": -6.89, "orbital_gap_eV": 3.77, "zero_point_energy_kJ_per_mol": 30.5, "entropy_at_298_K_J_per_mol_K": 208, "strongest_harmonic_infrared_bands_[cm⁻¹,km/mol]": [[1009, 74], [2042, 479]], "atoms_Å": "Si 0.000 0.000 0.000; H -1.239 -0.856 0.246; H 0.580 -1.053 -0.939"}}, {"species": "NH3", "name": "ammonia", "formula": "H3N", "smiles": "N", "spin": "singlet"}], "run_times": ["search over shapes, conformers and spins, with the learned potential OrbMol-v2, 3 runs (3 to 7 atoms): 11 to 28 s each on 4 vCPUs (AMD EPYC).", "PBE0-D3(BJ) relaxations and vibrations, in the DFT code, 3 runs (3 to 7 atoms): 7 to 44 s each on 4 vCPUs (AMD EPYC, Intel Xeon).", "single points in four functionals, with PBE0's charges and bond orders, in the DFT code, 3 runs (3 to 7 atoms): 11 to 35 s each on 4 vCPUs (AMD EPYC).", "CCSD(T) in a triple-zeta basis, and MP2 in a quadruple-zeta one, in the DFT code, 3 runs (3 to 7 atoms): 3 to 11 s each on 4 vCPUs (AMD EPYC).", "PBE0-D3(BJ) single points of the two unrelaxed fragments, in the DFT code (3 atoms): 7 s on 4 vCPUs (AMD EPYC)."]}